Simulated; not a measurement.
{"formula": "Zr6RuRh5", "space_group": "Cmmm", "property": "orbital make-up of the electronic states", "method": {"name": "r²SCAN, with Löwdin's projections of the states", "program": "our DFT code", "known_error": "In our tests on 61 crystals, our DFT code and VASP agreed within 0.05 eV on a centre and 1 point on a share nine times in ten, but another choice of orbitals often changes a share by 10 to 60% of itself, and typically moves a centre by 0.1 eV, or by 0.3 for an early metal's d and 0.7 for a metal's p."}, "notes": ["Our DFT code projects the states on free atoms' orbitals, made orthogonal by Löwdin's method, and our own script averages over energy, so counts and shares are approximate.", "A shell's centre is the mean energy of the middle 80% of its filled states, over all its element's atoms, and its marks are the means around their 10% and 90% points. Its count includes its share of the bonds, so a formally empty shell has one too.", "Energies are from the Fermi level, and states are counted down to −12 eV, or −17 for Zr 4d. A shell may have gaps between its marks, so its centre is a mean and needn't be a level. Weight in a distant band can pull a mark far out, and the centre too.", "Densities of states are of both spins, and are converged to about 5%, except beside narrow peaks and in dips. Those at the Fermi level are averaged over about 0.1 eV, so beside a steep edge they take in its tail.", "The rest of the states lies in shells that aren't named, such as most elements' outer s, or in no orbital, as between the atoms. Most metals' empty p shells aren't projected on, so their neighbours' counts and shares take in part of that weight."], "values": {"filled_shells": {"Zr 4d": {"electrons_per_atom": 2.9, "centre_eV": -3.06, "lower_mark_eV": -4.7, "upper_mark_eV": -0.5}, "Ru 4d": {"electrons_per_atom": 7.4, "centre_eV": -2.83, "lower_mark_eV": -4.4, "upper_mark_eV": -1.6}, "Rh 4d": {"electrons_per_atom": 8.3, "centre_eV": -3.28, "lower_mark_eV": -4.5, "upper_mark_eV": -1.6}}, "states_at_the_fermi_level_per_eV_per_atom": 0.83, "mean_states_per_eV_per_atom_in_ranges_from_the_fermi_level": {"−1.5 to 0 eV": 0.48, "−0.3 to 0 eV": 0.78, "0 to 0.3 eV": 0.95, "0 to 1.5 eV": 1.21}, "shares_at_the_fermi_level_percent": {"Zr 4d": 48, "Rh 4d": 34, "Ru 4d": 5, "the rest": 13}, "states_at_the_fermi_level_per_eV_per_atom_of_its_element": {"Zr 4d": 0.79, "Ru 4d": 0.52, "Rh 4d": 0.68}}, "structure": {"cell": {"a": 4.67, "b": 14.08, "c": 6.425}, "sites": [["Zr", "4k", 0, 0, 0.2502], ["Zr", "8n", 0, 0.3332, 0.2489], ["Ru", "2b", 0.5, 0, 0], ["Rh", "2c", 0.5, 0, 0.5], ["Rh", "4i", 0, 0.1604, 0], ["Rh", "4j", 0, 0.1661, 0.5]], "relaxed_in": "r²SCAN", "starting_structure": "a calculated one from the Alexandria database"}, "ground_state": {"method": "r²SCAN", "program": "our DFT code", "energy_above_hull_meV_per_atom": 69, "magnetic_order": "none"}, "notes_on_the_results": {"notes": ["Within 1.5 eV of the Fermi level the density of states, per eV and atom and averaged over about 0.1 eV, is highest (1.42) at the upper end of that range. Within 1.5 eV of the Fermi level it is lowest (0.27) at −1.00 eV."]}, "run_times": {"this_property": ["Our DFT code, r²SCAN single point with density of states (12 atoms, 384 k-points, 2,250-point k-mesh for the density of states): 76 s on 16 vCPUs (Intel Xeon)."]}}